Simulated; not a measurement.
{"formula": "Tl2Sc2SnS6", "space_group": "C2/m", "property": "Mössbauer parameters", "of": {"nucleus": "119Sn"}, "method": {"name": "r²SCAN+rVV10", "program": "dft", "known_error": "In our tests its isomer shifts missed 27 measured ones by 0.12 mm/s on average, and its splittings were typically a quarter off, and too large for tin(II)."}, "notes": ["The parameters are for atoms at rest. Velocities are for the γ ray of 23.87 keV. The splitting has the sign of eQVzz, for the excited level's tabulated quadrupole moment Q of −132 mb (Stone, IAEA, INDC(NDS)-0833, 2021).", "The isomer shift is against CaSnO₃ or SnO₂, from the density at the nucleus by a straight line that is fitted to the measured shifts of 27 sites. How well it ranks similar crystals hasn't been tested.", "Spin–orbit coupling is left out, which can move the gradients at and beside Tl and Sn. In our tests it moved some heavy elements' by next to nothing, and Bi's in Bi₂Se₃ by over half.", "The remaining notes are on the crystal's structure and ground state.", "Without spin–orbit coupling, a narrow gap in r²SCAN+rVV10 of a compound of Sb, Te, Hg or Tl can be too wide as well as too narrow."], "values": {"sites": {"Sn": {"isomer_shift_mm_per_s": 1.07, "quadrupole_splitting_mm_per_s": 0.19, "Vzz_1e21_V_per_m2": -2.24, "asymmetry": 0.34, "Vzz_axis": "at 15° to its shortest bond (to S)"}}}, "structure": {"cell": {"a": 6.459, "b": 11.214, "c": 7.849, "beta": 106.27}, "sites": [["Tl", "4g", 0, 0.1685, 0], ["Sc", "4h", 0, 0.3316, 0.5], ["Sn", "2c", 0, 0, 0.5], ["S", "4i", 0.2648, 0, 0.311], ["S", "8j", 0.2314, 0.1644, 0.6902]], "relaxed_in": "r²SCAN+rVV10", "starting_structure": "a calculated one from the Alexandria database"}, "ground_state": {"method": "r²SCAN+rVV10", "program": "dft", "energy_above_hull_meV_per_atom": 26, "magnetic_order": "none"}, "notes_on_the_results": {"notes": ["By Löwdin's projections, Sn's valence shell holds 1.14 s and 1.98 p electrons, of which the p orbital along the axis of Vzz holds 0.66 electrons, and the two across it 0.66 each on average. These counts move charge from anions to cations, so they compare only between sites with like neighbours, and to about 0.03 electron. In our tests an imbalance of under 0.2 electron followed the gradient poorly. In a few test crystals an s electron was worth about +3.6 mm/s of shift, and a p electron −0.4."]}, "run_times": {"this_property": ["r²SCAN+rVV10 single point with electric field gradients (11 atoms, 180 k-points): 7 s on 16 vCPUs (Intel Xeon).", "r²SCAN+rVV10 single point (11 atoms, 180 k-points): 9 s on 16 vCPUs (Intel Xeon).", "Together these used 4.3 vCPU-minutes."]}}